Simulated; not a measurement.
{"material": "ZrO2 with Ga on 6.25% of the cation sites and compensating vacancies on 1.56% of the O sites, as a (111) film at 0% biaxial strain", "series": ["Fluorite oxides with 2 Ga on cation sites and 1 anion vacancy, in a cell of 32 formula units, as a (111) film at 0% strain: the host changes", "ZrO2 with 2 X on cation sites and 1 anion vacancy, in a cell of 32 formula units, as a (111) film at 0% strain: the element X changes", "ZrO2 with 2n Ga on cation sites and n anion vacancies, in a cell of 32 formula units, as a (111) film at 0% strain: the number n changes", "ZrO2 with 2 Ga on cation sites and 1 anion vacancy, in a cell of 32 formula units, as a (111) film: the strain changes"], "method": "Plane-wave PAW DFT in our DFT code, with static nuclei, in a neutral periodic cell of 32 formula units, Zr30Ga2O63. Structures were searched with the learned potential PET-MAD, which also proposed the steps, and relaxed on r²SCAN+rVV10's forces at the k-point (¼, ¼, ¼). Values in r²SCAN, PBEsol and LDA are each relaxed again in that functional, on its own lattice, and HSE06's are single points on the r²SCAN+rVV10 structures. Energies, gaps and charges are taken on four k-points that include Γ, after a search for lower electronic states, which also tries spin in the main method, and in the others if the gap is narrow. A gap is between the last filled and the first empty level there, a defect's included. The smooth cutoff is centred at 570 eV, or 510 eV in HSE06. The film is a bulk cell with no surfaces, whose plane is held at this strain from the same composition's stress-free polar phase (positive is tensile). It can stretch and shear out of that plane. The polar phase's long axis is a, its polar and spacer layers alternate along b, and its polar axis is c. Space groups are those of the pure oxides. Each phase was tested for a plateau by relaxing its atoms further, towards 0.001 eV/Å, and then its cell if they moved, and any fall of over 0.5 meV per formula unit was kept. The cations are in one fixed quasi-random arrangement. Coordinations are Hoppe's effective ones, with their weighted bond lengths. PET-MAD tried each compensating vacancy or guest anion on each site in turn, separately in each stress-free phase. The search for the tetragonal phase leans against forms in which Hf and Zr lose their eighth bond, and of two searches for a sevenfold phase, one that keeps it whole is preferred to one that half collapses. Each rival phase is clamped to the same plane, in the lowest of the orientations that fit it best. The polar phase has the film's named orientation, and is listed again in its own lowest one, which is the fair match for its rivals. Lattices are in the first one's axes. The orientations that are tried follow the pure phase's shape and symmetry, so with dopants or vacancies an untried one can lie lower. Only a second search, over more orientations, found the monoclinic phase. The first search's cell relaxed to a structure nearer to the tetragonal phase, and ended 59.4 meV per formula unit lower in r²SCAN+rVV10. The other methods keep the main one's orientations, which needn't be their lowest, as the functionals differ in how far they favour a denser one. A phase that wasn't found may last in an orientation that fits less well. Two cells' levels are lined up by the mean electrostatic potential at their O atoms. There is no vibrational, surface or interface energy.", "known_errors": ["The checks against measurements give mean differences, for r²SCAN+rVV10 unless another method is named. Our marks were set beforehand. A value's is in brackets, and changes between compositions or stresses have to be within 50% of their size, with 80% going the right way.", "The polar phase's lattice constants, against measured ones of HfO2 with Ce, Y or Zr and of ZrO2: 0.6% off on 16 values (mark 1%). This met our marks.", "The HSE06 gap, against a film of Hf0.5Zr0.5O2: 6% too high on 1 value (mark 10%). This met our marks.", "The tetragonal phase's energy over the monoclinic's at 0 K, against the heats of that change in hot HfO2 and ZrO2: 28% too high on 2 values (mark 30%); the change is 98% off. This missed our marks.", "Whether the dopants with which one lab found a high remanent polarisation (Y, La, Sr, Ba, Nd, Sm and Er) favour polar over monoclinic HfO2, at 6.25%, more than those with a low one (Al, Ga, In, Mg, Co and Ni): 42 of 42 pairs go the right way. This met our marks. The order within either group wasn't tested.", "Which way HfO2's phases move with more Y, Sr, Ba, Mg or Ce, against experiment: 5 of 6 go the right way. This met our marks. The wrong one is Mg's.", "Other dopants weren't checked, nor the effects of vacancies or strain.", "VASP's r²SCAN+rVV10 differs by 6% on 23 energies (of 36 meV per formula unit on average).", "In undoped crystals, on 33 energies (of 47 meV per formula unit on average), the differences from the RPA are 6% for r²SCAN+rVV10, 33% for r²SCAN, 13% for PBEsol, 35% for LDA and 50% for HSE06.", "A doped cell's stress-free phases are searched twice, the second time harder. So a lower form may remain.", "Another quasi-random arrangement of the dopants changed 84 energies between phases by 24% on average, and 28 meV per formula unit at most."], "doubts": ["Some of these results are doubtful; see the notes after them."], "energy_over_the_polar_phase_meV_per_formula_unit": {"monoclinic (P2₁/c)": {"r²SCAN+rVV10": 62.3, "r²SCAN": 63.6, "PBEsol": 56.5, "LDA": 60.8, "HSE06": 69.7, "methods_agree_on_the_sign": "yes"}, "antipolar orthorhombic (Pbca)": {"r²SCAN": 8.1, "HSE06": 11.0, "methods_agree_on_the_sign": "yes"}, "tetragonal (P4₂/nmc)": {"methods_agree_on_the_sign": "no"}, "best-oriented polar": {"r²SCAN+rVV10": 0.0, "r²SCAN": 0.0, "PBEsol": 0.0, "LDA": 0.0, "HSE06": 0.0, "methods_agree_on_the_sign": "too close to tell"}}, "lowest_of_these": {"r²SCAN+rVV10": "tetragonal", "r²SCAN": "polar or best-oriented polar or tetragonal (within 2 meV)", "PBEsol": "tetragonal or polar or best-oriented polar (within 2 meV)", "LDA": "tetragonal", "HSE06": "polar or best-oriented polar (within 2 meV)"}, "changes": {"from": "ZrO2 with Ga on 6.25% of the cation sites and compensating vacancies on 1.56% of the O sites, stress-free", "the monoclinic (P2₁/c) phase's energy over that of the polar phase in the film's named orientation, in meV per formula unit": {"r²SCAN+rVV10": 90.0, "r²SCAN": 107.6, "PBEsol": 102.0, "LDA": 91.6, "HSE06": 128.2, "methods_agree_on_the_sign": "yes"}, "the antipolar orthorhombic (Pbca) phase's energy over that of the polar phase in the film's named orientation, in meV per formula unit": {"r²SCAN+rVV10": -1.0, "r²SCAN": -0.9, "PBEsol": -0.9, "LDA": -1.0, "HSE06": -0.8, "methods_agree_on_the_sign": "too close to tell"}, "the tetragonal (P4₂/nmc) phase's energy over that of the polar phase in the film's named orientation, in meV per formula unit": {"methods_agree_on_the_sign": "too close to tell"}, "the polar phase's gap, in eV": {"r²SCAN+rVV10": 0.01, "r²SCAN": 0.0, "PBEsol": 0.0, "LDA": 0.0, "HSE06": 0.0, "methods_agree_on_the_sign": "too close to tell"}, "the polar phase's last filled and first empty levels, in eV": {"HSE06": [0.0, 0.0]}}, "phases": {"polar orthorhombic (Pca2₁)": {"search": "PET-MAD relaxed 17 starts, of which 17 kept this phase, and r²SCAN+rVV10 refined 1.", "r²SCAN+rVV10": {"a_b_c_A": [5.264, 5.05, 5.071], "volume_per_cation_site_A3": 33.7, "by_element": {"Ga": {"coordination": 4.9, "bond_A": 1.956, "bader_charge_e": 2.01}, "Zr": {"coordination": 6.6, "bond_A": 2.138, "bader_charge_e": 2.69}, "O": {"coordination": 3.3, "bond_A": 2.126, "bader_charge_e": -1.34}}, "mean_anion_shifts_from_fluorite_A": {"tetragonal_along_a": 0.352, "polar_along_c": 0.239, "antipolar_along_c": 0.237}, "mean_stress_in_the_plane_GPa": -0.3, "rms_shift_from_the_pure_phase_A": 0.15}, "r²SCAN": {"a_b_c_A": [5.285, 5.059, 5.085]}, "PBEsol": {"a_b_c_A": [5.25, 5.039, 5.06], "angles_deg": [90.1, 90.0, 90.0]}, "LDA": {"a_b_c_A": [5.199, 5.007, 5.02]}, "gap_eV": {"r²SCAN+rVV10": 4.03, "r²SCAN": 4.05, "PBEsol": 3.58, "LDA": 3.6, "HSE06": 5.14}, "lowest_sites_found": [{"what": "anion vacancy", "bonded_sites": ["Ga", "Zr", "Zr"]}]}, "monoclinic (P2₁/c)": {"search": "PET-MAD relaxed 30 starts, of which 24 kept this phase, and r²SCAN+rVV10 refined 7.", "r²SCAN+rVV10": {"a_b_c_A": [5.098, 5.258, 4.928], "angles_deg": [89.3, 93.6, 89.5], "volume_per_cation_site_A3": 32.96, "by_element": {"Ga": {"coordination": 4.9, "bond_A": 1.948, "bader_charge_e": 1.99}, "Zr": {"coordination": 6.5, "bond_A": 2.128, "bader_charge_e": 2.67}, "O": {"coordination": 3.3, "bond_A": 2.11, "bader_charge_e": -1.34}}, "mean_stress_in_the_plane_GPa": -6.5}, "r²SCAN": {"a_b_c_A": [5.12, 5.27, 4.937], "angles_deg": [89.3, 93.6, 89.5]}, "PBEsol": {"a_b_c_A": [5.087, 5.252, 4.912], "angles_deg": [89.3, 93.7, 89.4]}, "LDA": {"a_b_c_A": [5.034, 5.215, 4.879], "angles_deg": [89.3, 93.7, 89.5]}, "gap_eV": {"r²SCAN+rVV10": 3.82, "r²SCAN": 3.91, "PBEsol": 3.39, "LDA": 3.33, "HSE06": 4.96}, "last_filled_and_first_empty_levels'_shifts_from_the_polar_phase_eV": {"HSE06": [-0.09, -0.28]}, "lowest_sites_found": [{"what": "anion vacancy", "bonded_sites": ["Ga", "Zr", "Zr"], "nearest_dopant_A": 2.0}]}, "antipolar orthorhombic (Pbca)": {"search": "PET-MAD relaxed 22 starts, of which 22 kept this phase, and r²SCAN+rVV10 refined 2.", "r²SCAN+rVV10": {"a_b_c_A": [5.244, 5.02, 5.085], "angles_deg": [90.3, 90.1, 90.5], "volume_per_cation_site_A3": 33.46, "by_element": {"Ga": {"coordination": 5.0, "bond_A": 1.982, "bader_charge_e": 2.0}, "Zr": {"coordination": 6.7, "bond_A": 2.145, "bader_charge_e": 2.69}, "O": {"coordination": 3.4, "bond_A": 2.133, "bader_charge_e": -1.34}}, "mean_stress_in_the_plane_GPa": 0.2}, "r²SCAN": {"a_b_c_A": [5.256, 5.034, 5.098], "angles_deg": [90.2, 90.2, 90.6]}, "PBEsol": {"a_b_c_A": [5.232, 5.01, 5.075], "angles_deg": [90.3, 90.1, 90.5]}, "LDA": {"a_b_c_A": [5.19, 4.975, 5.034], "angles_deg": [90.3, 90.0, 90.4]}, "gap_eV": {"r²SCAN+rVV10": 4.08, "r²SCAN": 4.13, "PBEsol": 3.58, "LDA": 3.57, "HSE06": 5.22}, "last_filled_and_first_empty_levels'_shifts_from_the_polar_phase_eV": {"HSE06": [-0.03, 0.05]}, "lowest_sites_found": [{"what": "anion vacancy", "bonded_sites": ["Ga", "Zr", "Zr"]}]}, "tetragonal (P4₂/nmc)": {"search": "PET-MAD relaxed 19 starts, of which 19 kept this phase, and r²SCAN+rVV10 refined 3.", "r²SCAN+rVV10": {"a_b_c_A": [5.206, 5.07, 5.078], "angles_deg": [89.8, 90.6, 90.4], "volume_per_cation_site_A3": 33.51, "by_element": {"Ga": {"coordination": 4.0, "bond_A": 1.896, "bader_charge_e": 1.99}, "Zr": {"coordination": 6.5, "bond_A": 2.147, "bader_charge_e": 2.69}, "O": {"coordination": 3.2, "bond_A": 2.128, "bader_charge_e": -1.34}}, "mean_stress_in_the_plane_GPa": 1.1, "rms_shift_from_the_pure_phase_A": 0.14, "share_of_Hf_and_Zr_with_eight_bonds_of_those_that_vacancies_allow": 0.95}, "r²SCAN": {"a_b_c_A": [5.231, 5.082, 5.089], "angles_deg": [89.8, 90.6, 90.3]}, "PBEsol": {"a_b_c_A": [5.186, 5.059, 5.068], "angles_deg": [89.8, 90.7, 90.5]}, "LDA": {"a_b_c_A": [5.123, 5.022, 5.033], "angles_deg": [89.8, 90.8, 90.7]}, "gap_eV": {"r²SCAN+rVV10": 4.39, "r²SCAN": 4.37, "PBEsol": 3.95, "LDA": 4.0, "HSE06": 5.51}, "last_filled_and_first_empty_levels'_shifts_from_the_polar_phase_eV": {"HSE06": [-0.16, 0.21]}, "lowest_sites_found": [{"what": "anion vacancy", "bonded_sites": ["Ga", "Zr", "Zr", "Zr"], "nearest_dopant_A": 2.4}]}, "best-oriented polar": {"search": "PET-MAD relaxed 22 starts, of which 22 kept this phase, and r²SCAN+rVV10 refined 4.", "r²SCAN+rVV10": {"a_b_c_A": [5.264, 5.05, 5.071], "volume_per_cation_site_A3": 33.7, "by_element": {"Ga": {"coordination": 4.9, "bond_A": 1.956, "bader_charge_e": 2.01}, "Zr": {"coordination": 6.6, "bond_A": 2.138, "bader_charge_e": 2.69}, "O": {"coordination": 3.3, "bond_A": 2.126, "bader_charge_e": -1.34}}, "mean_stress_in_the_plane_GPa": -0.3}, "r²SCAN": {"a_b_c_A": [5.285, 5.06, 5.084]}, "PBEsol": {"a_b_c_A": [5.25, 5.039, 5.06], "angles_deg": [90.1, 90.0, 90.0]}, "LDA": {"a_b_c_A": [5.199, 5.007, 5.02]}, "gap_eV": {"r²SCAN+rVV10": 4.03, "r²SCAN": 4.05, "PBEsol": 3.58, "LDA": 3.6, "HSE06": 5.14}, "last_filled_and_first_empty_levels'_shifts_from_the_polar_phase_eV": {"HSE06": [0.0, 0.0]}}, "non-polar orthorhombic (Pbcn)": {"not_found": "It wasn't found without stress, so it wasn't tried as a film."}}, "r²SCAN+rVV10_structure_of_the_polar_phase": {"cell_A": [[10.528, -0.001, -0.015], [0.006, 10.1, -0.015], [0.006, -0.001, 10.141]], "fractional_positions": {"Ga": "0.9995 0.0033 0.0066; 0.2249 0.4941 0.2658", "Zr": "0.0138 0.0065 0.5016; 0.9873 0.2388 0.2467; 0.9852 0.2360 0.7582; 0.0211 0.5075 0.0047; 0.0116 0.5052 0.5022; 0.9959 0.7453 0.2485; 0.9836 0.7452 0.7496; 0.2355 0.0097 0.2460; 0.2426 0.0119 0.7438; 0.2632 0.2508 0.0124; 0.2646 0.2426 0.4985; 0.2334 0.5091 0.7469; 0.2711 0.7289 0.0160; 0.2613 0.7350 0.4894; 0.5088 0.0102 0.9973; 0.5144 0.0077 0.4965; 0.4866 0.2484 0.2504; 0.4829 0.2471 0.7506; 0.5215 0.5104 0.9958; 0.5134 0.5084 0.4953; 0.4915 0.7435 0.2502; 0.4780 0.7430 0.7440; 0.7360 0.0093 0.2452; 0.7319 0.0084 0.7492; 0.7628 0.2439 0.9987; 0.7665 0.2416 0.4994; 0.7411 0.5074 0.2495; 0.7355 0.5116 0.7459; 0.7699 0.7472 0.9990; 0.7645 0.7420 0.4960", "O": "0.1382 0.1466 0.1329; 0.1141 0.1396 0.3799; 0.1381 0.1457 0.6314; 0.1039 0.0968 0.8837; 0.0705 0.4029 0.1772; 0.1814 0.4072 0.4302; 0.0654 0.4071 0.6811; 0.1810 0.4051 0.9200; 0.1535 0.6245 0.1389; 0.1092 0.6394 0.3805; 0.1333 0.6432 0.6281; 0.1185 0.6577 0.8854; 0.0881 0.8913 0.1312; 0.1727 0.8978 0.4071; 0.0744 0.9062 0.6755; 0.3869 0.1141 0.1265; 0.3640 0.1043 0.3754; 0.3849 0.1071 0.6264; 0.3536 0.1194 0.8767; 0.3204 0.3550 0.1826; 0.4347 0.3368 0.4320; 0.3178 0.3449 0.6753; 0.4337 0.3454 0.9300; 0.4063 0.6251 0.1121; 0.3592 0.5997 0.3612; 0.3824 0.6078 0.6185; 0.3659 0.6075 0.8717; 0.3280 0.8493 0.1735; 0.4297 0.8380 0.4257; 0.3145 0.8438 0.6641; 0.3923 0.8644 0.9090; 0.6354 0.1441 0.1236; 0.6152 0.1429 0.3736; 0.6346 0.1438 0.6244; 0.6047 0.1423 0.8753; 0.5725 0.4104 0.1757; 0.6826 0.4082 0.4274; 0.5671 0.4123 0.6778; 0.6869 0.4115 0.9232; 0.6494 0.6422 0.1246; 0.6157 0.6407 0.3735; 0.6321 0.6460 0.6219; 0.6135 0.6502 0.8728; 0.5716 0.9070 0.1682; 0.6777 0.9055 0.4203; 0.5644 0.9086 0.6745; 0.6713 0.9061 0.9239; 0.8893 0.1012 0.1175; 0.8644 0.1053 0.3730; 0.8872 0.1072 0.6244; 0.8490 0.1189 0.8682; 0.8201 0.3388 0.1771; 0.9318 0.3406 0.4249; 0.8203 0.3431 0.6772; 0.9381 0.3395 0.9329; 0.8976 0.6121 0.1262; 0.8655 0.6083 0.3747; 0.8826 0.6092 0.6249; 0.8672 0.6106 0.8758; 0.8266 0.8450 0.1757; 0.9308 0.8448 0.4215; 0.8188 0.8453 0.6707; 0.9296 0.8570 0.9181"}}, "notes_on_the_results": {"doubts": ["The cell that is listed as the monoclinic phase is strongly distorted, and lies 26% of the way to the polar phase."]}, "run_times": ["one phase's search with PET-MAD, and its r²SCAN+rVV10 relaxations in our DFT code, 5 runs (95 atoms): 489 to 1,131 s each on 4 vCPUs (AMD EPYC).", "one phase's search with PET-MAD, and its r²SCAN+rVV10 relaxations in our DFT code, 5 runs (95 atoms): 830 to 1,682 s each on 8 vCPUs (AMD EPYC).", "tighter r²SCAN+rVV10 relaxations of the phases in our DFT code, 6 runs (95 atoms): 50 to 77 s each on 8 vCPUs (AMD EPYC, AMD EPYC 9755, Intel Xeon 6975P-C).", "one phase's r²SCAN+rVV10 relaxations in our DFT code as a clamped film, with starts and steps from PET-MAD, 6 runs (95 atoms): 158 to 551 s each on 8 vCPUs (AMD EPYC, AMD EPYC 9755, Intel Xeon).", "r²SCAN+rVV10 single points in our DFT code, with a search for lower electronic states and Bader charges (95 atoms): 1,069 s on 8 vCPUs (AMD EPYC).", "the phases, bands and saddle relaxed again in r²SCAN, in our DFT code, with steps from PET-MAD, 2 runs (95 atoms): 92 to 1,733 s each on 8 vCPUs (AMD EPYC, AMD EPYC 9755).", "tighter r²SCAN relaxations of the phases in our DFT code, 2 runs (95 atoms): 53 to 169 s each on 8 vCPUs (AMD EPYC 9755, Intel Xeon).", "r²SCAN single points in our DFT code, with a search for lower electronic states (95 atoms): 472 s on 8 vCPUs (AMD EPYC).", "the phases, bands and saddle relaxed again in PBEsol, in our DFT code, with steps from PET-MAD, 2 runs (95 atoms): 64 to 1,381 s each on 8 vCPUs (AMD EPYC, AMD EPYC 9755).", "tighter PBEsol relaxations of the phases in our DFT code, 2 runs (95 atoms): 38 to 170 s each on 8 vCPUs (AMD EPYC 9755, Intel Xeon).", "PBEsol single points in our DFT code, with a search for lower electronic states (95 atoms): 106 s on 8 vCPUs (AMD EPYC).", "the phases, bands and saddle relaxed again in LDA, in our DFT code, with steps from PET-MAD, 2 runs (95 atoms): 69 to 1,066 s each on 8 vCPUs (AMD EPYC, AMD EPYC 9755).", "tighter LDA relaxations of the phases in our DFT code, 2 runs (95 atoms): 26 to 144 s each on 8 vCPUs (AMD EPYC, AMD EPYC 9755).", "LDA single points in our DFT code, with a search for lower electronic states (95 atoms): 99 s on 8 vCPUs (AMD EPYC).", "HSE06 single points in our DFT code, with a search for lower electronic states, 3 runs (95 atoms): 11 to 57 s each on one H100."]}